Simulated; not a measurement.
{"formula": "Hf4NbC5", "space_group": "R-3m", "property": "orbital make-up of the electronic states", "method": {"name": "r²SCAN, with Löwdin's projections of the states", "program": "our DFT code", "known_error": "In our tests on 61 crystals, our DFT code and VASP agreed within 0.05 eV on a centre and 1 point on a share nine times in ten, but another choice of orbitals often changes a share by 10 to 60% of itself, and typically moves a centre by 0.1 eV, or by 0.3 for an early metal's d and 0.7 for a metal's p."}, "notes": ["Our DFT code projects the states on free atoms' orbitals, made orthogonal by Löwdin's method, and our own script averages over energy, so counts and shares are approximate.", "A shell's centre is the mean energy of the middle 80% of its filled states, over all its element's atoms, and its marks are the means around their 10% and 90% points. Its count includes its share of the bonds, so a formally empty shell has one too.", "Energies are from the Fermi level, and states are counted down to −17 eV. A shell may have gaps between its marks, so its centre is a mean and needn't be a level. Weight in a distant band can pull a mark far out, and the centre too.", "Densities of states are of both spins, and are converged to about 5%, except beside narrow peaks and in dips. Those at the Fermi level are averaged over about 0.1 eV, so beside a steep edge they take in its tail.", "The rest of the states lies in shells that aren't named, such as most elements' outer s, or in no orbital, as between the atoms. Most metals' empty p shells aren't projected on, so their neighbours' counts and shares take in part of that weight.", "These states are calculated without spin–orbit coupling, which would split Hf 5d.", "The remaining notes are on the crystal's structure and ground state.", "Another structure of this formula, one from Alexandria in space group I4/m, lies 5 meV per atom below the crystal."], "values": {"filled_shells": {"Hf 5d": {"electrons_per_atom": 2.8, "centre_eV": null, "lower_mark_eV": null, "upper_mark_eV": -1.8}, "Nb 4d": {"electrons_per_atom": 3.8, "centre_eV": null, "lower_mark_eV": null, "upper_mark_eV": -1.4}, "C 2p": {"electrons_per_atom": 3.3, "centre_eV": -3.33, "lower_mark_eV": -5.3, "upper_mark_eV": -1.4}}, "states_at_the_fermi_level_per_eV_per_atom": 0.21, "mean_states_per_eV_per_atom_in_ranges_from_the_fermi_level": {"−1.5 to 0 eV": 0.19, "−0.3 to 0 eV": 0.19, "0 to 0.3 eV": 0.22, "0 to 1.5 eV": 0.23}, "shares_at_the_fermi_level_percent": {"C 2p": 37, "Nb 4d": 33, "Hf 5d": 26, "the rest": 4}, "states_at_the_fermi_level_per_eV_per_atom_of_its_element": {"Hf 5d": 0.14, "Nb 4d": 0.7, "C 2p": 0.16}}, "structure": {"cell": {"a": 3.256, "c": 39.907}, "sites": [["Hf", "6c", 0, 0, 0.2003], ["Hf", "6c", 0, 0, 0.3992], ["Nb", "3a", 0, 0, 0], ["C", "3b", 0, 0, 0.5], ["C", "6c", 0, 0, 0.0992], ["C", "6c", 0, 0, 0.3015]], "relaxed_in": "r²SCAN", "starting_structure": "a calculated one, made by putting other elements into a structure from the Materials Project or the Crystallography Open Database and relaxing it with the learned potential PET-OMat"}, "ground_state": {"method": "r²SCAN", "program": "our DFT code", "energy_above_hull_meV_per_atom": 7, "magnetic_order": "none"}, "notes_on_the_results": {"notes": ["Part of Hf 5d lies far down, among the s bands, which pull its lower mark down to −10.7 eV, and can pull its centre too, which comes out at −4.09 eV, so neither is given as a value.", "Part of Nb 4d lies far down, among the s bands, which pull its lower mark down to −9.8 eV, and can pull its centre too, which comes out at −4.29 eV, so neither is given as a value.", "Within 1.5 eV of the Fermi level the density of states, per eV and atom and averaged over about 0.1 eV, is highest (0.28) at +1.35 eV. Within 1.5 eV of the Fermi level it is lowest (0.14) at −0.70 eV."]}, "run_times": {"this_property": ["Our DFT code, r²SCAN single point with density of states (10 atoms, 13×13×13 k-mesh, 23×23×23 k-mesh for the density of states): 56 s on 16 vCPUs (AMD EPYC)."]}}